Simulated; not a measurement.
{"material": "amorphous SiO₂/largely crystalline HfO₂ with an oxide layer of 75% Tb and 25% Pr", "family": "dipole layers between amorphous silica and largely crystalline hafnia", "design": {"dopant": "Pr", "codopant": "Tb", "share": 75}, "added_cations_1e14_per_cm2": {"Pr": 1.81, "Tb": 5.44}, "method": "Learned potentials made this structure. NEP89 quenched the two films, and PET-MAD relaxed them, and then, with every mass set to 25 u, melted the middle of the stack at 5000 K, held it at 3200 K for 4.5 ps, cooled it to 1400 K in 9 ps and then to 100 K, and relaxed it. r²SCAN in our DFT code at 500 eV (PAW, Γ point, dipole correction) then relaxed it for up to 12 steps, towards 0.12 eV/Å. Atoms tagged 0 stayed where the potentials put them, and those tagged 2 moved as one body. The undoped stacks' and crystalline oxides' values were calculated beforehand in our DFT code, with the same PAW files. A threshold shift is the vacuum step of a blank, which is the same stack with a layer of HfO₂, less this stack's. The learned potential is poor for open 4f shells, so it melted La in place of Pr, and only the DFT relaxation tells the two apart. There Pr is trivalent, with its 4f electrons held in the core, so their levels are left out of the gap. The learned potential is poor for open 4f shells, so it melted Y in place of Tb, and only the DFT relaxation tells the two apart. There Tb is trivalent, with its 4f electrons held in the core, so their levels are left out of the gap.", "check_against_measurements": "This method missed its check: for six elements, differences between mean shifts were 0.32 V off, where 0.25 was allowed and predicting no change gives 0.44. That supports a large change's direction, and not its size. The other quantities are unchecked. No measured shift was compared for Pr. No measured shift was compared for Tb.", "limits": "There is no silicon channel, gate metal or fixed charge, and the layer was put at the interface by hand. The potentials have no explicit long-range electrostatics. PET-MAD's energies favour large dipoles more than r²SCAN's do, so it probably exaggerates differences between layers. The slab's free faces can set its gap. The melt's height is fixed by an assumed volume for each oxide, which the added thickness mostly repeats.", "note": "This is one small glass. Its step scatters from glass to glass by 0.6 to 1.2 V, depending on the layer, so only the mean of many is a prediction. A state's shares are as our DFT code divides it among the atoms, and another division would give other shares.", "caution": "Some of these results are doubtful; see the notes after them.", "zero_of_the_shifts": "The blank only adds HfO₂ to HfO₂, which should shift nothing, yet its vacuum step lies 0.26 ± 0.05 V from that of the stack with no layer, for an unknown cause. So the zero of these shifts is unsure by about that much, and those from the blank were mostly more negative than the measured ones.", "threshold_shift_of_all_cells_V": {"mean": -0.464, "standard_error": 0.074, "cells": 128, "mean_from_the_stack_with_no_layer": -0.199}, "r2SCAN": {"vacuum_step_hafnia_less_silica_eV": -1.722, "slab_gap_eV": 4.071, "highest_filled_state_shares": {"Si": 0.04, "O": 0.95, "Hf": 0.0, "Tb": 0.01, "Pr": 0.0}, "lowest_empty_state_shares": {"Si": 0.0, "O": 0.39, "Hf": 0.6, "Tb": 0.0, "Pr": 0.0}, "threshold_shift_V": 0.194, "largest_force_left_eV_per_angstrom": 0.079, "dopants": {"Pr": {"effective_coordination_number": 5.0, "oxygen_bond_angstrom": 2.422, "share_of_its_oxygens_on_Si": 0.64, "share_of_its_oxygens_on_Hf": 0.36}, "Tb": {"effective_coordination_number": 5.45, "oxygen_bond_angstrom": 2.29, "share_of_its_oxygens_on_Si": 0.63, "share_of_its_oxygens_on_Hf": 0.5}}, "Si_O_Si_bridges": 38, "oxygens_on_one_Si": 20, "O_O_bonds": 0}, "structure_from_the_learned_potentials": {"cell_angstrom": [10.5, 10.5, 29.0], "elements": "Si O O O O O O O O O Si O Si O O Si Si Si O O O O Si O O O O O Si O O Si O O O Si Si O O O O O O O O Si O Si O O Si Si Si O Si Si Si Si O O Si O O Si O O O Si O O Si O O O Hf Hf Hf O O Hf Hf O O O O Hf O O O Hf O O Hf O O O Hf O O Hf Hf Hf O Hf O O O O Hf O Hf O O O Hf Hf O O O O Hf O Hf O Hf O O O O Hf O O O O O O O Hf O O O O Hf Hf O O Tb Tb O Tb Pr O Tb O O Tb O O O O O Pr O Tb", "tags": "10111111100010110000100100100100111111000100100010111111100011001100011121121111111122221112121212122121122122222111212221212212122211211121122211111111111111111111", "positions_angstrom": [[6.038, 3.523, 11.157], [1.604, 3.578, 8.505], [9.823, 4.29, 9.527], [9.597, 2.731, 11.72], [5.143, 9.444, 10.51], [8.33, 9.715, 9.788], [0.172, 5.888, 12.906], [5.862, 4.789, 10.21], [4.054, 0.34, 12.447], [5.848, 6.997, 8.867], [1.526, 3.075, 6.972], [8.261, 9.441, 5.24], [9.077, 3.0, 10.21], [1.726, 1.472, 6.906], [6.407, 3.621, 12.748], [9.143, 8.363, 10.256], [8.939, 3.014, 5.887], [4.393, 4.19, 6.914], [9.164, 0.213, 7.363], [5.529, 4.785, 5.855], [3.164, 0.618, 10.048], [5.599, 0.946, 6.069], [9.341, 0.075, 5.746], [9.283, 8.092, 11.864], [7.541, 5.536, 7.425], [2.897, 3.779, 6.308], [4.025, 7.703, 17.932], [0.413, 10.182, 5.484], [8.28, 0.438, 8.684], [4.627, 8.452, 12.948], [4.138, 5.215, 8.146], [7.196, 8.347, 5.873], [1.185, 6.431, 8.755], [1.381, 8.123, 12.689], [9.186, 1.655, 9.323], [4.353, 7.621, 16.299], [1.414, 8.138, 8.844], [2.284, 2.165, 12.084], [1.435, 9.415, 7.724], [3.192, 10.084, 5.836], [8.231, 4.339, 5.183], [9.912, 7.966, 14.434], [5.116, 2.912, 7.609], [6.744, 0.899, 8.399], [8.427, 7.048, 9.599], [7.1, 5.345, 5.865], [7.702, 2.66, 6.91], [7.386, 6.855, 8.368], [2.852, 8.493, 9.525], [7.171, 6.848, 5.185], [0.936, 4.827, 9.406], [4.85, 5.852, 9.485], [5.251, 9.685, 12.118], [7.43, 2.879, 10.545], [3.895, 9.758, 9.519], [8.592, 1.068, 15.434], [10.379, 7.46, 12.923], [1.708, 10.411, 6.468], [7.702, 8.119, 7.402], [9.097, 1.572, 5.095], [3.53, 1.498, 11.375], [2.689, 4.803, 13.952], [4.488, 10.1, 8.065], [6.295, 1.896, 7.207], [0.157, 8.565, 9.748], [5.545, 8.697, 15.958], [5.653, 8.899, 5.89], [4.717, 10.113, 6.456], [10.487, 3.394, 6.397], [1.53, 4.774, 10.889], [0.275, 8.025, 15.821], [3.883, 6.311, 10.631], [4.64, 6.129, 23.905], [9.458, 7.585, 19.496], [5.171, 6.02, 18.505], [6.079, 9.632, 22.378], [2.019, 0.92, 16.388], [1.252, 4.563, 18.088], [0.955, 9.682, 20.301], [7.268, 0.872, 19.708], [2.75, 7.977, 19.803], [4.967, 2.826, 16.249], [8.65, 2.405, 19.599], [6.572, 6.136, 20.163], [2.198, 6.131, 23.854], [0.829, 2.631, 22.373], [9.891, 9.631, 23.905], [4.964, 0.882, 22.087], [7.815, 10.12, 15.706], [4.9, 2.694, 18.303], [0.804, 6.518, 16.288], [10.213, 7.881, 22.09], [7.538, 8.047, 16.14], [4.965, 7.88, 22.092], [3.78, 6.175, 20.008], [10.214, 4.382, 22.089], [10.403, 9.416, 18.633], [2.198, 2.631, 23.846], [6.863, 7.451, 17.968], [8.745, 4.38, 23.482], [6.082, 2.631, 22.383], [7.636, 4.181, 19.763], [9.891, 6.13, 23.905], [7.561, 8.043, 19.779], [3.518, 9.753, 19.883], [4.964, 4.38, 22.091], [2.24, 0.879, 21.891], [6.178, 1.075, 18.036], [0.83, 6.132, 22.379], [2.199, 9.635, 23.852], [3.492, 4.378, 23.479], [7.45, 2.634, 23.861], [7.492, 4.376, 21.898], [7.466, 6.358, 15.276], [2.46, 4.386, 19.79], [0.108, 6.266, 18.384], [7.492, 0.886, 21.898], [3.596, 2.623, 19.933], [7.491, 7.881, 21.897], [4.64, 9.63, 23.902], [3.492, 0.879, 23.476], [6.2, 2.655, 20.207], [6.079, 6.13, 22.381], [4.844, 6.022, 16.317], [3.494, 7.879, 23.48], [7.449, 9.634, 23.852], [6.351, 9.599, 20.298], [2.242, 4.382, 21.892], [8.534, 9.924, 19.069], [8.744, 7.88, 23.481], [9.893, 2.629, 23.902], [10.213, 0.88, 22.087], [1.352, 7.991, 18.367], [6.365, 4.309, 18.191], [4.64, 2.628, 23.905], [1.132, 6.058, 20.19], [1.079, 2.701, 20.153], [2.429, 0.913, 19.752], [7.45, 6.132, 23.854], [9.147, 4.855, 18.612], [3.777, 4.485, 18.14], [2.242, 7.88, 21.896], [0.829, 9.631, 22.377], [8.745, 0.88, 23.481], [3.133, 7.647, 15.287], [7.242, 1.976, 14.947], [2.853, 9.285, 13.855], [2.531, 4.904, 16.073], [6.62, 10.374, 12.591], [7.826, 1.651, 12.699], [6.296, 4.358, 15.097], [9.268, 1.656, 16.747], [5.619, 0.633, 15.901], [9.499, 1.195, 14.099], [3.507, 0.355, 15.236], [10.302, 2.814, 18.223], [3.366, 1.241, 17.838], [1.529, 2.754, 15.918], [9.561, 8.193, 16.966], [0.912, 0.68, 18.207], [4.791, 2.485, 11.022], [0.832, 3.427, 13.134], [1.115, 9.447, 15.846], [2.537, 6.185, 12.222]]}, "structure_after_r2SCAN": {"cell_angstrom": [10.5, 10.5, 29.0], "elements": "Si O O O O O O O O O Si O Si O O Si Si Si O O O O Si O O O O O Si O O Si O O O Si Si O O O O O O O O Si O Si O O Si Si Si O Si Si Si Si O O Si O O Si O O O Si O O Si O O O Hf Hf Hf O O Hf Hf O O O O Hf O O O Hf O O Hf O O O Hf O O Hf Hf Hf O Hf O O O O Hf O Hf O O O Hf Hf O O O O Hf O Hf O Hf O O O O Hf O O O O O O O Hf O O O O Hf Hf O O Tb Tb O Tb Pr O Tb O O Tb O O O O O Pr O Tb", "tags": "10111111100010110000100100100100111111000100100010111111100011001100011121121111111122221112121212122121122122222111212221212212122211211121122211111111111111111111", "positions_angstrom": [[6.018, 3.539, 11.014], [1.604, 3.578, 8.505], [9.814, 4.304, 9.439], [9.585, 2.878, 11.685], [5.144, 9.496, 10.486], [8.304, 9.701, 9.749], [0.14, 6.097, 12.981], [5.963, 4.792, 10.052], [4.148, 0.512, 12.4], [5.848, 6.997, 8.867], [1.526, 3.075, 6.972], [8.261, 9.441, 5.24], [9.078, 3.025, 10.158], [1.726, 1.472, 6.906], [6.327, 3.694, 12.602], [9.116, 8.364, 10.213], [8.939, 3.014, 5.887], [4.393, 4.19, 6.914], [9.164, 0.213, 7.363], [5.529, 4.785, 5.855], [3.118, 0.612, 10.047], [5.599, 0.946, 6.069], [9.341, 0.075, 5.746], [9.159, 8.152, 11.818], [7.541, 5.536, 7.425], [2.897, 3.779, 6.308], [3.901, 8.16, 17.698], [0.413, 10.182, 5.484], [8.28, 0.438, 8.684], [4.398, 8.567, 12.836], [4.138, 5.215, 8.146], [7.196, 8.347, 5.873], [1.188, 6.449, 8.677], [1.23, 8.39, 12.612], [9.205, 1.632, 9.349], [4.217, 8.031, 16.067], [1.405, 8.145, 8.824], [2.268, 2.196, 12.065], [1.435, 9.415, 7.724], [3.192, 10.084, 5.836], [8.231, 4.339, 5.183], [9.74, 8.301, 14.326], [5.116, 2.912, 7.609], [6.744, 0.899, 8.399], [8.438, 7.023, 9.581], [7.1, 5.345, 5.865], [7.702, 2.66, 6.91], [7.386, 6.855, 8.368], [2.834, 8.488, 9.555], [7.171, 6.848, 5.185], [0.92, 4.865, 9.362], [4.879, 5.842, 9.451], [5.231, 9.747, 12.093], [7.422, 2.85, 10.484], [3.878, 9.768, 9.512], [8.494, 1.422, 15.366], [10.282, 7.656, 12.897], [1.708, 10.411, 6.468], [7.702, 8.119, 7.402], [9.097, 1.572, 5.095], [3.511, 1.58, 11.302], [2.786, 5.112, 13.779], [4.488, 10.1, 8.065], [6.295, 1.896, 7.207], [0.147, 8.535, 9.745], [5.413, 9.079, 15.683], [5.653, 8.899, 5.89], [4.717, 10.113, 6.456], [10.487, 3.394, 6.397], [1.454, 4.933, 10.875], [0.127, 8.457, 15.686], [3.961, 6.264, 10.64], [4.516, 6.647, 23.693], [9.335, 8.089, 19.321], [5.066, 6.504, 18.294], [5.955, 10.15, 22.167], [1.864, 1.396, 16.18], [1.137, 5.049, 17.899], [0.816, 10.199, 20.092], [7.144, 1.372, 19.5], [2.621, 8.464, 19.585], [4.852, 3.269, 16.044], [8.517, 2.917, 19.426], [6.44, 6.64, 19.962], [2.074, 6.649, 23.642], [0.705, 3.149, 22.161], [9.767, 10.149, 23.693], [4.84, 1.4, 21.875], [7.676, 10.502, 15.602], [4.775, 3.185, 18.094], [0.669, 6.962, 16.143], [10.089, 8.399, 21.879], [7.41, 8.408, 15.897], [4.841, 8.398, 21.88], [3.665, 6.67, 19.8], [10.09, 4.9, 21.877], [10.273, 9.928, 18.42], [2.074, 3.149, 23.635], [6.74, 7.922, 17.757], [8.621, 4.897, 23.27], [5.958, 3.149, 22.172], [7.498, 4.683, 19.563], [9.767, 6.648, 23.693], [7.443, 8.553, 19.562], [3.384, 10.246, 19.646], [4.84, 4.898, 21.879], [2.116, 1.396, 21.68], [6.033, 1.549, 17.846], [0.706, 6.65, 22.167], [2.075, 10.152, 23.64], [3.368, 4.896, 23.267], [7.326, 3.152, 23.649], [7.368, 4.894, 21.686], [7.331, 6.69, 15.091], [2.35, 4.887, 19.582], [-0.027, 6.76, 18.207], [7.368, 1.404, 21.686], [3.471, 3.124, 19.737], [7.367, 8.398, 21.685], [4.516, 10.148, 23.691], [3.368, 1.397, 23.265], [6.066, 3.155, 20.003], [5.955, 6.648, 22.169], [4.715, 6.443, 16.098], [3.37, 8.397, 23.268], [7.325, 10.152, 23.64], [6.224, 10.11, 20.094], [2.118, 4.9, 21.681], [8.414, 10.417, 18.901], [8.62, 8.398, 23.269], [9.769, 3.147, 23.69], [10.089, 1.398, 21.875], [1.219, 8.493, 18.166], [6.24, 4.792, 17.995], [4.516, 3.146, 23.694], [1.018, 6.573, 19.99], [0.951, 3.201, 19.96], [2.308, 1.41, 19.54], [7.326, 6.65, 23.642], [9.024, 5.354, 18.448], [3.661, 4.971, 17.938], [2.118, 8.398, 21.685], [0.705, 10.149, 22.165], [8.621, 1.398, 23.27], [2.935, 8.017, 15.131], [7.185, 2.345, 14.812], [2.68, 9.669, 13.688], [2.433, 5.399, 15.883], [6.622, 10.36, 12.607], [7.801, 1.738, 12.628], [6.095, 4.731, 14.756], [9.144, 1.989, 16.692], [5.484, 1.046, 15.732], [9.461, 1.452, 14.069], [3.349, 0.739, 15.096], [10.176, 3.311, 18.063], [3.209, 1.789, 17.621], [1.381, 3.212, 15.617], [9.41, 8.611, 16.82], [0.808, 1.175, 18.014], [4.724, 2.574, 10.85], [0.863, 3.682, 13.008], [0.935, 9.889, 15.679], [2.528, 6.517, 12.132]]}, "notes_on_the_results": {"known_limit": "Where our DFT code holds a lanthanide's 4f shell in the core, it uses pslibrary's PAW files with an added f projector. That projector was set by agreement with VASP, so a repeat in VASP isn't wholly independent. "}, "run_times": ["melt and quench of 2 cells with the learned potential PET-MAD, 64 runs (164 atoms): 2,642 to 5,636 s each on 4 vCPUs (AMD EPYC, Intel Xeon).", "r²SCAN relaxation in our DFT code, 128 runs (164 atoms): 145 to 1,518 s each on 16 vCPUs (AMD EPYC, Intel Xeon).", "HSE06 single point in our DFT code, 4 runs (164 atoms): 459 to 726 s each on 16 vCPUs (AMD EPYC)."]}